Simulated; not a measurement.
{"material": "amorphous SiO₂/largely crystalline HfO₂ with an oxide layer of Nb", "family": "dipole layers between amorphous silica and largely crystalline hafnia", "design": {"dopant": "Nb", "codopant": null, "share": 50}, "added_cations_1e14_per_cm2": {"Nb": 7.26}, "method": "Learned potentials made this structure. NEP89 quenched the two films, and PET-MAD relaxed them, and then, with every mass set to 25 u, melted the middle of the stack at 5000 K, held it at 3200 K for 4.5 ps, cooled it to 1400 K in 9 ps and then to 100 K, and relaxed it. r²SCAN at 500 eV (PAW, Γ point, dipole correction) then relaxed it for up to 12 steps, towards 0.12 eV/Å. Atoms tagged 0 stayed where the potentials put them, and those tagged 2 moved as one body. The undoped stacks' and crystalline oxides' values were calculated beforehand in the DFT code, with the same PAW files. A threshold shift is the vacuum step of a blank, which is the same stack with a layer of HfO₂, less this stack's.", "check_against_measurements": "This method missed its check: for six elements, differences between mean shifts were 0.32 V off, where 0.25 was allowed and predicting no change gives 0.44. That supports a large change's direction, and not its size. The other quantities are unchecked. No measured shift was compared for Nb.", "limits": "There is no silicon channel, gate metal or fixed charge, and the layer was put at the interface by hand. The potentials have no explicit long-range electrostatics. PET-MAD's energies favour large dipoles more than r²SCAN's do, so it probably exaggerates differences between layers. The slab's free faces can set its gap. The melt's height is fixed by an assumed volume for each oxide, which the added thickness mostly repeats.", "note": "This is one small glass. Its step scatters from glass to glass by 0.6 to 1.2 V, depending on the layer, so only the mean of many is a prediction. A state's shares are as the DFT code divides it among the atoms, and another division would give other shares.", "zero_of_the_shifts": "The blank only adds HfO₂ to HfO₂, which should shift nothing, yet its vacuum step lies 0.26 ± 0.05 V from that of the stack with no layer, for an unknown cause. So the zero of these shifts is unsure by about that much, and those from the blank were mostly more negative than the measured ones. This layer's mean shift is negative from the blank and positive from the stack with no layer, so the calculation doesn't show which way it moves a threshold.", "threshold_shift_of_all_cells_V": {"mean": -0.194, "standard_error": 0.054, "cells": 128, "mean_from_the_stack_with_no_layer": 0.071}, "r2SCAN": {"vacuum_step_hafnia_less_silica_eV": -0.736, "slab_gap_eV": 2.944, "highest_filled_state_shares": {"O": 0.95, "Si": 0.0, "Hf": 0.05, "Nb": 0.0}, "lowest_empty_state_shares": {"O": 0.27, "Si": 0.02, "Hf": 0.0, "Nb": 0.71}, "threshold_shift_V": -0.959, "largest_force_left_eV_per_angstrom": 0.088, "dopants": {"Nb": {"effective_coordination_number": 4.48, "oxygen_bond_angstrom": 1.906, "share_of_its_oxygens_on_Si": 0.37, "share_of_its_oxygens_on_Hf": 0.37}}, "Si_O_Si_bridges": 42, "oxygens_on_one_Si": 12, "O_O_bonds": 0}, "structure_from_the_learned_potentials": {"cell_angstrom": [10.5, 10.5, 30.0], "elements": "O O O O O Si Si O O O O O O O Si O O Si O O O Si Si Si Si O O Si O O O Si O Si O O O O O O O Si O O O Si O Si O O Si Si O O Si O Si O O Si Si O O O Si O Si O O Si O Si O O O O Hf Hf O Hf Hf O O O O O O O O Hf O O Hf Hf O Hf O Hf Hf O O O Hf O Hf Hf O Hf O Hf O O O O Hf O Hf Hf O Hf O Hf O Hf O O O O O O O O O O O O O O O Hf Hf Hf O O O O O O Nb O O Nb O O O O O O O Nb Nb O O O O Nb O O Nb Nb Nb O", "tags": "0001000011000001111000010111010011111001001001101011111011010011100111102112122122111112222121222111112112221121221212221112111222121122212121121111111111111111111111111111", "positions_angstrom": [[8.595, 2.858, 5.324], [7.49, 2.323, 7.635], [4.572, 2.184, 7.919], [4.992, 6.593, 11.832], [8.938, 7.068, 8.576], [7.246, 3.088, 6.226], [4.482, 1.883, 6.33], [7.182, 4.684, 6.508], [7.846, 6.005, 13.443], [6.168, 2.491, 10.147], [0.291, 10.341, 7.989], [3.583, 8.041, 5.872], [9.866, 8.601, 6.283], [5.073, 6.066, 6.437], [10.054, 2.414, 5.927], [10.184, 5.388, 12.21], [2.371, 5.738, 12.159], [4.806, 1.853, 9.498], [7.844, 3.767, 12.177], [5.875, 2.416, 5.646], [7.478, 7.368, 6.474], [3.532, 6.531, 6.477], [8.811, 2.454, 8.557], [5.473, 8.046, 11.228], [6.568, 6.095, 7.011], [8.524, 3.428, 9.798], [0.85, 7.722, 11.608], [7.578, 2.733, 10.958], [2.935, 6.519, 7.997], [3.583, 5.082, 9.967], [10.207, 0.818, 5.589], [3.209, 9.513, 6.46], [4.426, 4.123, 12.306], [0.831, 9.289, 11.243], [4.677, 0.24, 9.646], [5.115, 1.609, 12.753], [8.938, 1.104, 9.419], [2.65, 5.409, 5.663], [6.499, 6.269, 8.632], [3.655, 2.348, 10.54], [4.184, 0.282, 6.085], [2.167, 3.931, 6.204], [1.062, 5.68, 9.862], [8.343, 9.506, 8.101], [10.048, 2.59, 7.537], [7.66, 6.839, 9.615], [7.833, 9.725, 13.913], [9.527, 10.202, 8.999], [8.159, 5.898, 10.779], [0.786, 3.398, 5.5], [3.854, 5.438, 11.541], [3.958, 2.584, 12.126], [10.0, 9.436, 10.32], [2.155, 9.826, 10.441], [0.946, 6.11, 11.457], [2.064, 4.099, 7.838], [3.522, 9.591, 9.593], [6.287, 4.353, 14.898], [1.741, 9.798, 5.865], [8.545, 5.251, 12.192], [8.673, 8.107, 7.307], [3.147, 9.31, 8.062], [4.238, 8.304, 10.223], [10.41, 2.461, 14.385], [0.294, 1.853, 15.859], [3.262, 2.797, 5.799], [2.335, 5.307, 8.909], [6.892, 8.036, 10.421], [3.972, 3.828, 16.116], [6.939, 5.835, 14.8], [9.276, 8.728, 16.083], [0.245, 10.005, 6.399], [3.93, 2.708, 24.609], [5.016, 2.743, 20.987], [7.742, 6.237, 20.846], [1.489, 2.707, 24.669], [8.946, 0.909, 20.525], [2.638, 4.457, 24.244], [9.138, 7.956, 22.655], [1.137, 9.664, 19.201], [0.05, 6.206, 23.145], [9.179, 9.712, 24.605], [5.016, 6.083, 20.98], [4.887, 4.416, 18.959], [5.069, 1.05, 19.018], [2.512, 9.768, 20.702], [0.17, 2.331, 11.519], [9.178, 2.711, 24.608], [6.737, 2.709, 24.662], [2.637, 0.956, 24.243], [6.418, 0.959, 22.844], [4.408, 9.196, 17.413], [7.884, 4.458, 24.236], [3.597, 4.45, 20.584], [1.488, 9.705, 24.668], [0.051, 2.708, 23.139], [9.141, 0.965, 22.651], [0.897, 2.691, 19.084], [3.676, 0.956, 20.462], [7.714, 9.553, 20.421], [7.782, 2.69, 20.87], [10.414, 0.896, 19.084], [2.637, 7.955, 24.245], [5.004, 9.845, 20.963], [1.009, 6.282, 19.309], [5.3, 6.209, 23.135], [6.414, 4.459, 22.845], [7.885, 7.958, 24.237], [2.486, 2.718, 20.383], [6.406, 2.683, 19.361], [3.89, 0.959, 22.657], [2.34, 7.857, 19.075], [6.738, 6.209, 24.661], [3.931, 9.711, 24.615], [8.893, 7.932, 20.548], [3.889, 7.963, 22.658], [3.729, 7.983, 20.559], [7.887, 0.959, 24.235], [1.166, 0.958, 22.854], [0.053, 9.706, 23.138], [10.296, 6.283, 20.978], [8.885, 4.433, 20.584], [2.382, 4.752, 18.594], [5.3, 2.708, 23.136], [6.777, 1.242, 14.771], [10.381, 4.44, 19.221], [10.277, 2.637, 20.96], [1.164, 4.459, 22.858], [1.49, 6.206, 24.676], [3.933, 6.209, 24.612], [10.253, 9.664, 20.992], [6.738, 9.709, 24.663], [2.492, 6.116, 20.804], [9.418, 1.006, 16.229], [9.135, 4.465, 22.653], [3.886, 4.463, 22.655], [9.179, 6.208, 24.616], [6.927, 9.797, 17.013], [1.166, 7.953, 22.856], [6.207, 9.882, 19.034], [5.299, 9.71, 23.139], [6.303, 6.12, 19.338], [0.179, 6.231, 17.29], [6.416, 7.96, 22.846], [3.074, 6.587, 16.246], [7.686, 1.261, 11.771], [5.278, 6.356, 17.419], [0.712, 10.222, 12.566], [5.584, 2.611, 15.677], [6.411, 2.724, 17.217], [2.633, 2.244, 12.966], [8.145, 10.235, 15.742], [0.692, 2.781, 17.08], [7.488, 4.441, 19.057], [7.578, 1.046, 19.011], [1.45, 9.419, 17.166], [4.294, 1.286, 16.016], [1.578, 0.916, 15.451], [2.518, 0.742, 18.529], [2.855, 10.44, 16.578], [6.582, 0.346, 12.962], [5.661, 9.297, 12.285], [3.459, 9.149, 15.128], [7.885, 7.342, 18.564], [5.847, 7.095, 14.923], [3.778, 5.134, 17.319], [5.427, 7.991, 19.427], [10.24, 8.039, 18.98], [9.144, 7.151, 17.12], [4.454, 7.864, 16.054], [0.845, 1.625, 12.92], [8.031, 6.105, 16.013]]}, "structure_after_r2SCAN": {"cell_angstrom": [10.5, 10.5, 30.0], "elements": "O O O O O Si Si O O O O O O O Si O O Si O O O Si Si Si Si O O Si O O O Si O Si O O O O O O O Si O O O Si O Si O O Si Si O O Si O Si O O Si Si O O O Si O Si O O Si O Si O O O O Hf Hf O Hf Hf O O O O O O O O Hf O O Hf Hf O Hf O Hf Hf O O O Hf O Hf Hf O Hf O Hf O O O O Hf O Hf Hf O Hf O Hf O Hf O O O O O O O O O O O O O O O Hf Hf Hf O O O O O O Nb O O Nb O O O O O O O Nb Nb O O O O Nb O O Nb Nb Nb O", "tags": "0001000011000001111000010111010011111001001001101011111011010011100111102112122122111112222121222111112112221121221212221112111222121122212121121111111111111111111111111111", "positions_angstrom": [[8.595, 2.858, 5.324], [7.49, 2.323, 7.635], [4.572, 2.184, 7.919], [5.009, 6.542, 11.775], [8.938, 7.068, 8.576], [7.246, 3.088, 6.226], [4.482, 1.883, 6.33], [7.182, 4.684, 6.508], [7.849, 5.908, 13.385], [6.177, 2.475, 10.128], [0.291, 10.341, 7.989], [3.583, 8.041, 5.872], [9.866, 8.601, 6.283], [5.073, 6.066, 6.437], [10.054, 2.414, 5.927], [10.211, 5.348, 12.181], [2.394, 5.715, 12.138], [4.82, 1.826, 9.49], [7.896, 3.692, 12.157], [5.875, 2.416, 5.646], [7.478, 7.368, 6.474], [3.532, 6.531, 6.477], [8.811, 2.454, 8.557], [5.471, 7.992, 11.182], [6.568, 6.095, 7.011], [8.529, 3.423, 9.791], [0.86, 7.697, 11.601], [7.593, 2.681, 10.937], [2.935, 6.519, 7.997], [3.583, 5.035, 9.944], [10.207, 0.818, 5.589], [3.209, 9.513, 6.46], [4.453, 4.092, 12.274], [0.851, 9.257, 11.222], [4.709, 0.209, 9.63], [5.179, 1.618, 12.814], [8.941, 1.103, 9.411], [2.65, 5.409, 5.663], [6.499, 6.269, 8.632], [3.683, 2.29, 10.557], [4.184, 0.282, 6.085], [2.167, 3.931, 6.204], [1.068, 5.686, 9.851], [8.343, 9.506, 8.101], [10.048, 2.59, 7.537], [7.673, 6.815, 9.615], [7.885, 9.514, 13.66], [9.527, 10.202, 8.999], [8.171, 5.84, 10.745], [0.786, 3.398, 5.5], [3.866, 5.394, 11.513], [4.006, 2.545, 12.138], [10.021, 9.418, 10.298], [2.194, 9.78, 10.446], [0.966, 6.092, 11.45], [2.064, 4.099, 7.838], [3.55, 9.562, 9.584], [6.269, 4.118, 14.724], [1.741, 9.798, 5.865], [8.578, 5.183, 12.148], [8.673, 8.107, 7.307], [3.147, 9.31, 8.062], [4.272, 8.248, 10.139], [10.348, 2.306, 14.291], [0.228, 1.589, 15.718], [3.262, 2.797, 5.799], [2.335, 5.307, 8.909], [6.922, 8.011, 10.435], [3.919, 3.536, 15.883], [6.927, 5.595, 14.699], [9.29, 8.357, 15.837], [0.245, 10.005, 6.399], [3.88, 2.339, 24.388], [4.991, 2.389, 20.76], [7.708, 5.868, 20.655], [1.438, 2.338, 24.448], [8.89, 0.523, 20.296], [2.588, 4.087, 24.022], [9.088, 7.587, 22.434], [1.108, 9.311, 18.982], [-0.001, 5.837, 22.924], [9.128, 9.342, 24.384], [4.986, 5.709, 20.762], [4.867, 4.074, 18.717], [5.025, 0.709, 18.794], [2.486, 9.42, 20.466], [0.254, 2.309, 11.423], [9.128, 2.342, 24.386], [6.686, 2.34, 24.441], [2.587, 0.587, 24.021], [6.368, 0.59, 22.623], [4.38, 8.93, 17.329], [7.834, 4.089, 24.015], [3.583, 4.1, 20.362], [1.438, 9.336, 24.447], [0.001, 2.339, 22.918], [9.09, 0.596, 22.43], [0.866, 2.307, 18.927], [3.648, 0.616, 20.254], [7.687, 9.198, 20.188], [7.752, 2.311, 20.632], [10.364, 0.518, 18.87], [2.587, 7.586, 24.024], [4.971, 9.5, 20.731], [0.995, 5.917, 19.108], [5.249, 5.84, 22.914], [6.363, 4.09, 22.624], [7.834, 7.588, 24.016], [2.461, 2.373, 20.206], [6.376, 2.326, 19.129], [3.84, 0.59, 22.436], [2.324, 7.498, 18.854], [6.687, 5.84, 24.439], [3.88, 9.342, 24.393], [8.857, 7.567, 20.327], [3.839, 7.593, 22.437], [3.704, 7.632, 20.338], [7.837, 0.59, 24.013], [1.116, 0.588, 22.632], [0.003, 9.337, 22.917], [10.261, 5.948, 20.756], [8.85, 4.069, 20.368], [2.375, 4.411, 18.383], [5.25, 2.339, 22.915], [6.808, 0.929, 14.685], [10.383, 4.088, 19.058], [10.238, 2.254, 20.746], [1.114, 4.09, 22.636], [1.44, 5.837, 24.454], [3.883, 5.84, 24.39], [10.223, 9.283, 20.766], [6.688, 9.34, 24.442], [2.464, 5.758, 20.596], [9.409, 0.646, 16.034], [9.085, 4.095, 22.431], [3.836, 4.093, 22.434], [9.128, 5.839, 24.395], [6.909, 9.359, 16.762], [1.116, 7.584, 22.635], [6.15, 9.532, 18.801], [5.249, 9.34, 22.918], [6.293, 5.762, 19.133], [0.186, 5.866, 17.085], [6.365, 7.59, 22.625], [3.084, 6.322, 16.066], [7.701, 1.192, 11.696], [5.249, 6.049, 17.241], [0.725, 10.198, 12.532], [5.544, 2.35, 15.44], [6.351, 2.441, 16.988], [2.671, 2.227, 12.97], [8.164, 9.859, 15.536], [0.588, 2.506, 16.95], [7.471, 4.079, 18.846], [7.53, 0.678, 18.757], [1.452, 9.108, 16.944], [4.273, 1.013, 15.809], [1.546, 0.702, 15.312], [2.457, 0.466, 18.332], [2.834, 10.181, 16.391], [6.618, 0.226, 12.87], [5.573, 9.248, 12.236], [3.501, 8.889, 15.0], [7.888, 6.984, 18.388], [5.854, 6.864, 14.811], [3.739, 4.83, 17.101], [5.428, 7.63, 19.252], [10.222, 7.692, 18.737], [9.174, 6.82, 16.951], [4.475, 7.602, 15.955], [0.884, 1.594, 12.844], [8.007, 5.758, 15.924]]}, "run_times": ["melt and quench of 2 cells with the learned potential PET-MAD, 64 runs (172 atoms): 2,460 to 5,323 s each on 4 vCPUs (AMD EPYC, Intel Xeon).", "r²SCAN relaxation, 128 runs (172 atoms): 103 to 619 s each on 16 vCPUs (AMD EPYC, Intel Xeon).", "HSE06 single point, 4 runs (172 atoms): 422 to 573 s each on 16 vCPUs (AMD EPYC)."]}